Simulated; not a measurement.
{"material": "GaN with Ca on 8.33% of the cation sites and Si on 8.33% of the cation sites, as a (0001) film at 0% biaxial strain", "wanted": "its permittivity, stiffness and piezoelectric constants", "series": ["GaN with 4 X on cation sites and 4 Si on cation sites, in a cell of 48 formula units, as a film at 0% strain: the element X changes", "GaN with 4 Ca on cation sites and 4 X on cation sites, in a cell of 48 formula units, as a film at 0% strain: the element X changes", "GaN with n Ca on cation sites and n Si on cation sites, in a cell of 48 formula units, as a film at 0% strain: the number n changes", "GaN with 4 Ca on cation sites and 4 Si on cation sites, in a cell of 48 formula units, as a film: the strain changes"], "method": "Plane-wave PAW DFT in our DFT code, at 0 K, in a neutral periodic cell of 48 formula units, Ga40Ca4Si4N48, with a smooth cutoff centred at 570 eV (510 in HSE06). Structures were searched with the learned potential PET-MAD, and relaxed on the forces of r²SCAN+rVV10. The cations are in one fixed quasi-random arrangement. The film is a bulk cell with no surfaces, whose plane is held at this strain from the same composition's stress-free wurtzite phase (positive is tensile). Its height is free. Values in r²SCAN, PBEsol and LDA are each relaxed again in that functional, on its own lattice. Gaps are between the last filled and the first empty level on four k-points that include Γ, after a search for lower electronic states, and HSE06's are on the r²SCAN+rVV10 structures. Optical permittivities and Born charges are by perturbation theory, on k-points that our DFT code refines. The ions' harmonic response, the stiffness and the Berry phases are by finite differences on a shifted 2×2×2 k-mesh.", "definitions": "Permittivities are relative and at fixed strain, stiffnesses are at fixed field, and piezoelectric constants are the proper ones. All are those of one domain, with no part from moving walls, hopping defects or a change of phase. Axis 3 is c, from a cation to the anion that it bonds along c, and the tensors are averaged about it. d33f = e33/C33 and e31f = e31 − e33·C13/C33 are a clamped film's, kt² = e33²/(e33² + ε₀·ε33·C33), and the sound speed is the longitudinal one at open circuit. Stiffnesses are the slopes of the stress in the strained state, and C13 is that of σ3. The effective polar frequency is that at which one vibration with all the Born charges' strength would give the ions' part of the permittivity. The shifts are means along axis 3, for a field or a strain along it, and linearity is tested only there. Coordinations are Hoppe's effective ones.", "known_errors": ["Mean errors of r²SCAN+rVV10 against measurements at room temperature, with marks that were set beforehand: undoped wurtzites' stiffness, 5% on 15 values (mark 10%); undoped wurtzites' piezoelectric constants, 17% on 6 values (mark 20%); undoped wurtzites' static permittivity, 8% on 5 values (mark 15%); d33 in wurtzite alloys other than AlScN, 57% on 4 values (mark 30%), which misses; their gain in d33, 37% on 6 changes with doping (mark 50%); wurtzites' optical permittivity, 12% on 11 values (mark 10%) and 37% on 5 changes with doping (mark 50%), which misses.", "For GaN alone, the sizes were off by these amounts: static permittivity +0 to +1% (2 values); stiffness −2 to +5% (5 values); optical permittivity +1% (1 value).", "Most alloys' measured values are films' or resonators', and laboratories differ by up to about half, so that error may not all be the method's. Strained films, GaN's piezoelectric constants and hosts other than AlN, GaN and ZnO weren't checked against measurements.", "Against denser k-meshes, in three alloys, the semilocal permittivities, stiffnesses and e33 moved by 0.2% at most, and the shears' e by under 2%.", "In 8 polar cells VASP, along our DFT code's patterns of shifts, differed on average by 12.6% in the ions' part of ε33, 1.2% in e33 and 0.3% in C33.", "In 12 nitride alloys, the standard deviation between two or three quasi-random arrangements was 0 to 8% in e33, 1 to 12% in d33f and 0 to 5% in ε33."], "phases": {"wurtzite": {"static_permittivity_33": {"r²SCAN+rVV10": 11.01, "r²SCAN": 11.1, "PBEsol": 11.7, "LDA": 11.25}, "static_permittivity_11": {"r²SCAN+rVV10": 10.08, "r²SCAN": 10.17, "PBEsol": 10.68, "LDA": 10.28}, "optical_permittivity_33": {"r²SCAN+rVV10": 5.53, "r²SCAN": 5.52, "PBEsol": 6.04, "LDA": 5.86}, "optical_permittivity_11": {"r²SCAN+rVV10": 5.38, "r²SCAN": 5.37, "PBEsol": 5.85, "LDA": 5.68}, "e33_C_per_m2": {"r²SCAN+rVV10": 0.8, "r²SCAN": 0.73, "PBEsol": 0.77, "LDA": 0.84}, "e31_C_per_m2": {"r²SCAN+rVV10": -0.4, "r²SCAN": -0.37, "PBEsol": -0.39, "LDA": -0.43}, "e15_C_per_m2": {"r²SCAN+rVV10": -0.35, "r²SCAN": -0.31, "PBEsol": -0.33, "LDA": -0.36}, "d33f_pm_per_V": {"r²SCAN+rVV10": 2.32, "r²SCAN": 2.16, "PBEsol": 2.39, "LDA": 2.44}, "e31f_C_per_m2": {"r²SCAN+rVV10": -0.65, "r²SCAN": -0.59, "PBEsol": -0.63, "LDA": -0.69}, "thickness_coupling_kt2_percent": {"r²SCAN+rVV10": 1.9, "r²SCAN": 1.6, "PBEsol": 1.8, "LDA": 2.0}, "C33_GPa": {"r²SCAN+rVV10": 343, "r²SCAN": 339, "PBEsol": 324, "LDA": 346}, "C11_GPa": {"r²SCAN+rVV10": 320, "r²SCAN": 318, "PBEsol": 303, "LDA": 322}, "C12_GPa": {"r²SCAN+rVV10": 128, "r²SCAN": 123, "PBEsol": 120, "LDA": 130}, "C13_GPa": {"r²SCAN+rVV10": 105, "r²SCAN": 102, "PBEsol": 100, "LDA": 108}, "C44_GPa": {"r²SCAN+rVV10": 83, "r²SCAN": 84, "PBEsol": 79, "LDA": 83}, "sound_speed_along_c_km_per_s": {"r²SCAN+rVV10": 7.91, "r²SCAN": 7.88, "PBEsol": 7.7, "LDA": 7.86}, "gap_eV": {"r²SCAN+rVV10": 2.02, "r²SCAN": 2.02, "PBEsol": 1.56, "LDA": 1.78, "HSE06": 2.94}, "lattice_constants_A": {"r²SCAN+rVV10": [3.201, 5.211], "r²SCAN": [3.208, 5.221], "PBEsol": [3.206, 5.219], "LDA": [3.176, 5.173]}, "what_explains_them_in_r²SCAN+rVV10": {"c_over_a": 1.628, "mean_u": 0.3769, "least_and_most_buckling_of_a_column_A": [0.47, 0.77], "volume_per_cation_site_A3": 23.12, "density_g_per_cm3": 5.587, "by_element": {"Ga": {"coordination": 3.9, "bond_A": 1.944, "bader_charge_e": 1.66, "born_charge_11_33_e": [2.65, 2.78], "shift_against_N_pm_per_MV_per_cm": 0.26, "shift_against_N_pm_per_percent_of_strain": 0.74}, "Ca": {"coordination": 4.0, "bond_A": 2.232, "bader_charge_e": 1.44, "born_charge_11_33_e": [2.16, 2.27], "shift_against_N_pm_per_MV_per_cm": 0.24, "shift_against_N_pm_per_percent_of_strain": 2.34}, "Si": {"coordination": 3.9, "bond_A": 1.79, "bader_charge_e": 3.12, "born_charge_11_33_e": [3.19, 3.26], "shift_against_N_pm_per_MV_per_cm": 0.15, "shift_against_N_pm_per_percent_of_strain": 0.58}, "N": {"coordination": 3.7, "bond_A": 1.928, "bader_charge_e": -1.76, "born_charge_11_33_e": [-2.65, -2.78]}}, "mean_stress_in_the_plane_GPa": 0.0, "effective_polar_frequency_11_33_per_cm": [534, 517], "ions'_part_of_the_permittivity_33": {"linear": 5.47, "between fields of ±1 MV/cm": 5.48}, "with_the_ions_clamped": {"e33_C_per_m2": -0.82, "C33_GPa": 436}, "ions'_part_of_e33_C_per_m2": {"linear": 1.61, "between strains of ±0.5%": 1.61}}}}, "changes": {"from": "GaN with Ca on 8.33% of the cation sites and Si on 8.33% of the cation sites, stress-free", "the wurtzite phase's static permittivity along c": {"r²SCAN+rVV10": 0.0, "r²SCAN": 0.0, "PBEsol": 0.0, "LDA": 0.0, "methods_agree_on_the_sign": "too close to tell"}, "the wurtzite phase's e33, in C/m²": {"r²SCAN+rVV10": 0.0, "r²SCAN": 0.0, "PBEsol": 0.0, "LDA": 0.0, "methods_agree_on_the_sign": "too close to tell"}, "the wurtzite phase's d33 with its plane clamped, in pm/V": {"r²SCAN+rVV10": -0.01, "r²SCAN": 0.01, "PBEsol": 0.0, "LDA": 0.0, "methods_agree_on_the_sign": "too close to tell"}, "the wurtzite phase's thickness coupling kt², in %": {"r²SCAN+rVV10": 0.0, "r²SCAN": 0.0, "PBEsol": 0.0, "LDA": 0.0, "methods_agree_on_the_sign": "too close to tell"}, "the wurtzite phase's C33, in GPa": {"r²SCAN+rVV10": 0, "r²SCAN": 0, "PBEsol": 0, "LDA": 0, "methods_agree_on_the_sign": "too close to tell"}}, "r²SCAN+rVV10_structure_of_the_wurtzite_phase": {"cell_A": [[9.603, 0.0, 0.0], [0.0, 11.088, 0.0], [0.0, 0.0, 10.422]], "fractional_positions": {"Ga": "0.9993 0.9986 0.0000; 0.1658 0.2489 0.9959; 0.9999 0.1683 0.2491; 0.1624 0.4138 0.2520; 0.0002 0.9996 0.5007; 0.1673 0.2537 0.5008; 0.9971 0.1682 0.7492; 0.1671 0.4146 0.7425; 0.0027 0.4986 0.9968; 0.1683 0.7493 0.0054; 0.9973 0.6629 0.2533; 0.1655 0.9161 0.2498; 0.9998 0.5010 0.5017; 0.1559 0.7506 0.4992; 0.9990 0.6673 0.7503; 0.1600 0.9170 0.7562; 0.3327 0.9956 0.9966; 0.4997 0.2561 0.0042; 0.3319 0.1692 0.2457; 0.4986 0.4175 0.2498; 0.4953 0.2516 0.4969; 0.3331 0.1599 0.7535; 0.3286 0.5011 0.0103; 0.4980 0.7421 0.0037; 0.5056 0.9195 0.2522; 0.5095 0.7480 0.4948; 0.5005 0.9128 0.7522; 0.8321 0.2587 0.9959; 0.6660 0.1685 0.2548; 0.6678 0.9985 0.5044; 0.8340 0.2490 0.4979; 0.6665 0.1693 0.7434; 0.8360 0.4194 0.7471; 0.6698 0.5023 0.0021; 0.8349 0.7473 0.9976; 0.8303 0.9191 0.2567; 0.6691 0.5017 0.4961; 0.8348 0.7513 0.5012; 0.6733 0.6688 0.7460; 0.8399 0.9141 0.7479", "Ca": "0.3337 0.0041 0.5020; 0.5017 0.4109 0.7543; 0.3334 0.6701 0.7497; 0.6680 0.0061 0.9860", "Si": "0.3338 0.6598 0.2547; 0.3281 0.4973 0.4935; 0.8356 0.4182 0.2515; 0.6701 0.6631 0.2540", "N": "0.9965 0.0003 0.1883; 0.1637 0.2524 0.1835; 0.0012 0.1691 0.4361; 0.1716 0.4252 0.4367; 0.9998 0.0055 0.6875; 0.1656 0.2470 0.6889; 0.9959 0.1679 0.9393; 0.1691 0.4161 0.9360; 0.9871 0.4930 0.1924; 0.1797 0.7382 0.2000; 0.9947 0.6621 0.4365; 0.1469 0.9061 0.4283; 0.0018 0.4996 0.6873; 0.1443 0.7610 0.6799; 0.0037 0.6634 0.9438; 0.1636 0.9144 0.9473; 0.3349 0.9975 0.1899; 0.5021 0.2526 0.1921; 0.3292 0.1922 0.4242; 0.4896 0.4283 0.4394; 0.3293 0.9935 0.7152; 0.4954 0.2252 0.6750; 0.3352 0.1678 0.9438; 0.4980 0.4254 0.9740; 0.3276 0.5087 0.2021; 0.5028 0.7258 0.2034; 0.3327 0.6528 0.4283; 0.5194 0.9051 0.4310; 0.3166 0.4909 0.6534; 0.5241 0.7567 0.6739; 0.3302 0.6627 0.9644; 0.4822 0.8981 0.9377; 0.6699 0.0039 0.2014; 0.8311 0.2683 0.1919; 0.6665 0.1693 0.4404; 0.8352 0.4156 0.4216; 0.6713 0.9995 0.6956; 0.8347 0.2546 0.6833; 0.6650 0.1998 0.9253; 0.8358 0.4238 0.9366; 0.6839 0.5066 0.2021; 0.8184 0.7430 0.1935; 0.6734 0.6634 0.4214; 0.8342 0.9169 0.4430; 0.6873 0.5095 0.6754; 0.8369 0.7496 0.6861; 0.6674 0.6653 0.9386; 0.8556 0.9028 0.9306"}}, "run_times": ["one phase's search with PET-MAD, and its r²SCAN+rVV10 relaxations in our DFT code, 2 runs (96 atoms): 148 to 157 s each on 8 vCPUs (AMD EPYC).", "one phase's r²SCAN+rVV10 relaxations in our DFT code as a clamped film, with starts and steps from PET-MAD (96 atoms): 146 s on 8 vCPUs (Intel Xeon).", "r²SCAN+rVV10 relaxations and responses to fields and strains, for 1 phase, in our DFT code (96 atoms): 9,912 s on 16 vCPUs (Intel Xeon).", "the phases relaxed again in r²SCAN, in our DFT code, with steps from PET-MAD (96 atoms): 96 s on 8 vCPUs (Intel Xeon).", "r²SCAN relaxations and responses to fields and strains, for 1 phase, in our DFT code (96 atoms): 2,348 s on 16 vCPUs (AMD EPYC).", "the phases relaxed again in PBEsol, in our DFT code, with steps from PET-MAD (96 atoms): 93 s on 8 vCPUs (Intel Xeon).", "PBEsol relaxations and responses to fields and strains, for 1 phase, in our DFT code (96 atoms): 2,090 s on 16 vCPUs (AMD EPYC).", "the phases relaxed again in LDA, in our DFT code, with steps from PET-MAD (96 atoms): 103 s on 8 vCPUs (Intel Xeon).", "LDA relaxations and responses to fields and strains, for 1 phase, in our DFT code (96 atoms): 3,057 s on 16 vCPUs (Intel Xeon).", "HSE06 single points in our DFT code, with a search for lower electronic states (96 atoms): 12 s on one H100."]}